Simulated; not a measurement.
{"formula": "Pb0.5Ir0.5O2", "space_group": "P4_2/mnm", "property": "random alloy", "of": {"alloy": "Pb1-xIrxO2", "x": 0.5}, "method": {"name": "r²SCAN on a special quasirandom cell of 60 atoms, at 0 K and without the entropy of mixing", "program": "The DFT code, and icet 4.0 for the arrangement", "known_error": "We have no test on such alloys, and in our tests on eight alloys of two metals, the mixing energy missed the measured or fitted one by 17 meV per atom on average, and by 48 in Cu–Au."}, "notes": ["In our tests on metals, r²SCAN made strong magnets' moments 14% too large on average, and gave moments to many that have no magnetic order, which can also shift a mixing energy.", "Without a U, r²SCAN's gap in a compound with moments on an open d shell can be several times too narrow, or missing.", "Spin–orbit coupling is left out, though it is strong on Ir, and can change or remove the moments, and with them the order and any gap.", "The distances are means over each shared site's 6 nearest atoms.", "The formation energy is relative to fcc Ir, fcc Pb and O₂ molecules."], "caution": "Some of these results are doubtful; see the notes after them.", "structure": {"cell": {"a": 4.741, "c": 3.302}, "sites": [[{"Pb": 0.5, "Ir": 0.5}, "2a", 0, 0, 0], ["O", "4f", 0.3087, 0.3087, 0]], "relaxed_in": "r²SCAN", "starting_structure": "one between the relaxed PbO2 and IrO2, both begun in the structure of PbO2, which is a measured one from the Crystallography Open Database"}, "values": {"mixing_energy_meV_per_atom": 58.9, "interaction_parameter_eV_per_shared_site": 0.707, "formation_energy_eV_per_atom": -0.898, "net_spin_moment_μB_per_atom": 0.1, "mean_sizes_of_spin_moments_in_atomic_spheres_μB": {"Ir": 0.34, "O": 0.07}, "density_g_per_cm3": 10.37, "volume_Å3_per_atom": 12.37, "volume_above_vegards_law_percent": 0.8, "mean_nearest_neighbour_distances_Å": {"Pb–O": 2.18, "Ir–O": 2.0}}, "ground_state": {"method": "r²SCAN", "program": "dft", "energy_above_hull_meV_per_atom": 114}, "notes_on_the_results": {"notes": ["Among measured and predicted phases the hull is of Pb2Ir2O7 (Fd-3m) and solid O2 (C2/m), and lies 55 meV per atom below the end members in this structure, from which the mixing energy is taken.", "The mixing energy takes the end members on the cell's own k-points, and would be 58.9 meV per atom with them on their usual meshes. In our tests on small cells of metals, the k-points left errors of up to 4 meV per atom in the mixing energy.", "Neither end member was found to have moments, and the cell was started with parallel spins on Ir. Another cell, which was started without spin, gave a mixing energy of 61.5 meV per atom, at x = 0.5. No other start was tried, so a lower state may exist.", "Of its spins, 1 of the 8 on Ir ended against the net moment, and 1 of the 8 on Ir had turned over.", "The structure is the supercell's average, in PbO2's symmetry, and the atoms lie up to 0.35 Å from its sites. A learned potential took the relaxation's first steps, and DFT finished it."]}, "run_times": {"this_property": ["r²SCAN single point, 20 runs: from 4 s (6 atoms, 432 k-points) to 25 s (12 atoms, 160 k-points, spin-polarised, light settings) on 4 vCPUs, summing to 3.3 min.", "r²SCAN single point, 5 runs: from 7 s (12 atoms, 192 k-points, spin-polarised, light settings) to 7.4 min (60 atoms, 140 k-points, spin-polarised) on 16 vCPUs (AMD EPYC), summing to 11 min.", "r²SCAN relaxation, 4 runs (6 atoms): from 8 s (192 k-points, 6 steps) to 16 s (180 k-points, spin-polarised, 7 steps) on 4 vCPUs, summing to 48 s.", "r²SCAN relaxation, 4 runs: from 9 s (6 atoms, 588 k-points, spin-polarised, 5 steps) to 11 min (60 atoms, 60 k-points, spin-polarised, 7 steps) on 16 vCPUs (AMD EPYC), summing to 15 min.", "r²SCAN single point with band energies, 5 runs (6 atoms): from 4 s (504 k-points, bands at 29 k-points) to 13 s (648 k-points, bands at 312 k-points) on 4 vCPUs (AMD EPYC), summing to 38 s.", "r²SCAN single point with density of states (6 atoms, 250 k-points, 2,000-point k-mesh for the density of states): 20 s on 4 vCPUs (AMD EPYC 7R43).", "r²SCAN+SOC single point with density of states (6 atoms, 250 k-points, 2,000-point k-mesh for the density of states): 44 s on 4 vCPUs (AMD EPYC 9R45).", "r²SCAN+SOC single point with band energies (6 atoms, 250 k-points, bands at 12 k-points): 3 s on one H100 GPU.", "The learned potential PET-MAD, first guess at the structure, which DFT may not use (6 atoms): 11 s on 4 vCPUs (AMD EPYC).", "The learned potential PET-OMat, relaxations of the shaken end members, with the choice of their supercell (60 atoms): 46 s on 4 vCPUs (AMD EPYC).", "icet and the learned potential PET-OMat, search for a special quasirandom structure, and its relaxation to start DFT from (60 atoms): 46 s on 4 vCPUs (AMD EPYC).", "Together these used 7.5 vCPU-hours and 3 s of an H100.", "Of these, the runs added for a random alloy's supercell (methods run: r²SCAN, a learned potential) used 7.5 vCPU-hours.", "A calculation may also rest on runs that weren't added for it.", "Its runs, timed or not, include those on its pure end members."]}}